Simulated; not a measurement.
{"formula": "BaMg5As4", "space_group": "P-3m1", "property": "point defect", "of": {"defect": "interstitial Mg"}, "method": {"name": "HSE06 supercell at one k-point, with the atoms held where r²SCAN left them after a search in PBEsol, and corrected for its size", "program": "VASP 6.6.1, with our DFT code for the band gap and the permittivities, and pydefect 0.10.1 for the correction"}, "notes": ["Charges from +2 to 0 were calculated, in a supercell of 70 atoms whose images lie 11.6 Å apart. There, at one mean-value k-point, away from Γ, VASP relaxed six defect structures with PBEsol, and then, with r²SCAN, the best at each charge that the defect held. A relaxation stops, often at its first step in the second functional, once it is predicted to gain under 4 meV more in the first or 8 meV in the second, and that gain is counted. One that runs out of steps may have up to 50 meV left. The size correction (after Kumagai and Oba) uses a static permittivity of 19.5 to 19.7 by axis.", "Only its likeliest places were calculated, so a lower one may have been missed. Only the nearest neighbours are listed, so longer bonds may be left out.", "A shallow level's depth isn't the hybrid's own, since the model takes its mass and permittivity from the study in r²SCAN.", "The remaining notes are on the crystal's structure and ground state.", "The gap in r²SCAN is typically 20 to 30% too narrow, by our tests."], "caution": "Some of these results are doubtful; see the notes after them.", "structure": {"cell": {"a": 4.373, "c": 14.499}, "sites": [["Ba", "1a", 0, 0, 0], ["Mg", "1b", 0, 0, 0.5], ["Mg", "2d", "1/3", "2/3", 0.2051], ["Mg", "2d", "1/3", "2/3", 0.6627], ["As", "2d", "1/3", "2/3", 0.3931], ["As", "2d", "1/3", "2/3", 0.8507]], "relaxed_in": "r²SCAN", "starting_structure": "a calculated one, made by putting other elements into a structure from the Materials Project or the Crystallography Open Database and relaxing it with the learned potential PET-OMat"}, "values": {"host_band_gap_eV": 1.38, "stable_charges": [2, 1, 0], "further_charges_may_be_stable": true, "transition_levels": [{"charges": "+2/+1", "above_valence_band_eV": 1.32, "below_conduction_band_eV": 0.06, "kind": "shallow donor"}, {"charges": "+1/0", "above_valence_band_eV": 1.37, "below_conduction_band_eV": 0.02, "kind": "shallow donor"}]}, "ground_state": {"method": "r²SCAN", "program": "our DFT code", "energy_above_hull_meV_per_atom": 27, "magnetic_order": "none"}, "notes_on_the_results": {"notes": ["VASP then ran HSE06 on two of the defect's structures and on the perfect cell, with the atoms held. Those are the states that were stable in r²SCAN or might become so, and the hybrid hasn't tested any other charge. The valence-band top is the perfect cell's highest level, moved by r²SCAN's step from its k-point to the true top, and the gap of 1.4 eV is HSE06's by our DFT code.", "As the Fermi level rises through the gap, the defect's charge goes from +2 to +1, then 0. (+2/+1) is shallow: no deeper state of its electron was found, and a hydrogen-like model with a calculated band mass of 0.44 free-electron masses binds it by roughly 0.063 eV. (+1/0) is shallow: no deeper state of its electron was found, and a hydrogen-like model with a calculated band mass of 0.44 free-electron masses binds it by roughly 0.016 eV. No negative state was found to be stable in the gap.", "Counting from the valence-band top, the study from r²SCAN's energies, in the same gap, has (+2/+1) shallow, about 0.063 eV from the conduction-band bottom by a hydrogen-like model; (+1/0) shallow, about 0.016 eV from the conduction-band bottom by a hydrogen-like model.", "At a charge of +2, it has 7 Mg at 2.87 to 3.45 Å, 6 As at 2.89 to 3.03 Å and 1 Ba at 3.92 Å.", "In HSE06 some of the charge is in a band at a charge of +1, so that state is left out.", "No run was made at a negative charge, since the search stops where PBEsol shows no level of the defect's own for more electrons, so such a state isn't ruled out.", "These further numbers aren't settled. A state at a charge of +1 isn't counted, since some of the charge is in a band. If it is counted, then by HSE06's own states, at +2 and +1, (+2/+1) lies 0.20 eV below the conduction-band bottom. The energy of so spread an electron depends on the cell. At its one k-point, the perfect crystal's lowest empty level lies 0.17 eV above the conduction-band bottom, and the electron gains up to 0.08 eV by exchange with itself."], "on_the_method": {"known_error": "This sort of defect wasn't checked systematically, but donors' levels deeper than 0.1 eV were 0.3 eV from measured ones on average, and anion vacancies' 0.5 eV."}}, "run_times": {"this_property": ["Our DFT code, r²SCAN single point (10 atoms, 54 k-points): 6 s on 4 vCPUs (AMD EPYC).", "Our DFT code, HSE06 single point with band energies (10 atoms, 72 k-points, bands at 1 k-point): 47 s on 16 vCPUs (AMD EPYC).", "Our DFT code, r²SCAN single point with band energies (10 atoms, 98 k-points, bands at 4 k-points): 7 s on 4 vCPUs (AMD EPYC).", "Our DFT code, r²SCAN DFPT Γ-point phonons, permittivity and Born charges with their ground state (10 atoms, 72 k-points, 300-point k-mesh for the density and further k-points of its own for the field's response): 47 s on 16 vCPUs (AMD EPYC).", "pydefect, finite-size charge corrections, 7 runs: 2 to 3 s each on 4 vCPUs, summing to 15 s.", "Its runs, timed or not, include those on the perfect crystal, and the semilocal search for the defect's structures."]}}